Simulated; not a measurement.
{"formula": "V2O5", "space_group": "Cmcm", "property": "one free layer's structure and bands, and the energy to peel it off the crystal", "method": {"name": "r²SCAN+rVV10, with HSE06 for the gap that is marked so", "program": "dft", "known_error": "In our tests its exfoliation energies lay within the wide scatter of measurements for three crystals and 35% under the one measurement for a fourth, the gaps of 11 monolayers were on average a fifth narrower than tunnelling spectra give on a substrate (which itself narrows them), and the ionisation energies of three dichalcogenides were within 0.15 eV of the usual values on a substrate, so that with the narrow gaps their affinities came out 0.4 to 0.6 eV too large, while wide-gap BN's ionisation energy was 1.5 eV too small. Those tests were all without HSE06."}, "notes": ["Here k is in the reciprocal vectors of the layer's cell.", "The layer's values leave out spin–orbit coupling.", "The shortest contact between the crystal's layers is O–O.", "The layer was relaxed with about 14 Å of vacuum between its images, keeping its symmetry, and wasn't tested for distortions or unstable vibrations. Its cell is converged to about 0.3% by its stress, with any steps made between relaxations in fixed cells.", "The space group and the ground state are the bulk crystal's, as are the sizes of the errors in the later notes, though their warnings about the method hold for the layer too.", "The remaining notes are on the crystal's structure and ground state.", "In our tests on thirteen oxides of pentavalent V, the gap in r²SCAN was from 13% narrower than the measured one to 30% wider, and more often wider."], "caution": "Some of these results are doubtful; see the notes after them.", "values": {"exfoliation_energy_meV_per_Å2": 14.0, "exfoliation_energy_meV_per_atom": 40, "exfoliation_energy_from_a_better_stacking_meV_per_Å2": 23.4, "layer_band_gap_eV": 2.53, "layer_gap_is_direct": false, "layer_least_direct_gap_eV": 2.75, "layer_valence_top_at": "a point near k = (0.4, 0.5)", "layer_conduction_bottom_at": "Γ", "layer_band_gap_hse06_eV": 3.77, "layer_ionisation_energy_eV": 9.17, "layer_electron_affinity_eV": 6.64, "layer_magnetic_order": "none", "layer_thickness_between_outermost_nuclei_Å": 4.26, "layer_strain_when_freed_percent": {"least": -1.1, "greatest": 0.5}, "layer_spacing_in_the_crystal_Å": 4.87, "shortest_contact_between_layers_Å": 2.85}, "structure": {"free_layer": {"layer_group_in_its_standard_setting": "pmmn", "cell": {"a": 3.547, "b": 11.247, "gamma": 90.0}, "columns": ["element", "x", "y", "height_Å"], "atoms": [["V", 0.75, 0.0996, -0.572], ["V", 0.75, 0.4004, -0.572], ["V", 0.25, 0.5996, 0.572], ["V", 0.25, 0.9004, 0.572], ["O", 0.75, 0.1009, -2.132], ["O", 0.75, 0.3991, -2.132], ["O", 0.25, 0.0693, -0.052], ["O", 0.25, 0.4307, -0.052], ["O", 0.75, 0.25, -0.025], ["O", 0.25, 0.75, 0.025], ["O", 0.75, 0.5693, 0.052], ["O", 0.75, 0.9307, 0.052], ["O", 0.25, 0.6009, 2.132], ["O", 0.25, 0.8991, 2.132]], "relaxed_in": "r²SCAN+rVV10"}, "bulk_crystal": {"cell": {"a": 3.529, "b": 9.737, "c": 11.371}, "sites": [["V", "8f", 0, 0.2031, 0.1047], ["O", "4c", 0, 0.2706, 0.25], ["O", "8f", 0, 0.0433, 0.1197], ["O", "8f", 0, 0.2506, 0.5682]], "relaxed_in": "r²SCAN+rVV10", "starting_structure": "a calculated one from the Alexandria database"}}, "ground_state": {"method": "r²SCAN+rVV10", "program": "dft", "energy_above_hull_meV_per_atom": 58, "magnetic_order": "none"}, "notes_on_the_results": {"notes": ["By an estimate from runs of rigid layers, the crystal would gain 9.4 meV/Å² by sliding its layers to another stacking.", "Where the edges lie is less sure than the gap, since other valleys may come close.", "In HSE06, by the DFT code, at the same positions and without spin–orbit coupling, the layer's gap is 3.77 eV, indirect by 0.26 eV. The crystal's gap in HSE06 is 3.70 eV.", "The remaining notes are on the crystal's structure and ground state.", "The crystal lies 58 meV per atom above another structure of this formula, one from our own calculations in space group P4/n.", "Another structure of this formula, a measured one (COD 2020756) in space group Pmmn, lies 44 meV per atom below the crystal."]}, "run_times": {"this_property": ["r²SCAN+rVV10 single point, 30 runs (14 atoms): from 10 s (14 k-points, cell with vacuum) to 24 s (84 k-points) on 4 vCPUs (AMD EPYC), summing to 7.0 min.", "r²SCAN+rVV10 single point, 11 runs (14 atoms, 84 k-points): 5 to 8 s each on 16 vCPUs (AMD EPYC), summing to 74 s.", "r²SCAN+rVV10 relaxation in a fixed cell, 4 runs (14 atoms, 14 k-points, cell with vacuum): from 7 s (6 steps) to 13 s (7 steps) on 16 vCPUs (AMD EPYC), summing to 40 s.", "r²SCAN+rVV10 single point with band energies, 2 runs (14 atoms, 14 k-points, cell with vacuum): 7 s (bands at 15 k-points) and 11 s (bands at 46 k-points) on 16 vCPUs (AMD EPYC).", "HSE06 single point with band energies (14 atoms, 12 k-points, bands at 1 k-point, cell with vacuum): 19 s on 32 vCPUs (AMD EPYC).", "HSE06 single point with band energies (14 atoms, 54 k-points, bands at 5 k-points): 23 s on 16 vCPUs (AMD EPYC).", "Together these used 79 vCPU-minutes."]}}